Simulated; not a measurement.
{"formula": "La3EuZr4O14", "space_group": "R-3m", "property": "Mössbauer parameters", "of": {"nucleus": "151Eu"}, "method": {"name": "r²SCAN", "program": "dft", "known_error": "In our tests its isomer shifts missed 26 measured ones by 1.3 mm/s on average, of a range of 14."}, "notes": ["The parameters are for atoms at rest. Velocities are for the γ ray of 21.54 keV. The coupling is eQVzz, for the ground level's tabulated quadrupole moment Q of +903 mb (Stone, IAEA, INDC(NDS)-0833, 2021).", "The isomer shift is against EuF₃, from the density at the nucleus by a straight line that is fitted to the measured shifts of 26 sites. It spreads the shifts of Eu(II) about half as widely again as they are measured. For Eu(III) it has held only in oxides and a fluoride. Beside Cl and Br, r²SCAN left that ion partly divalent, and its shift 4 mm/s too low. We haven't compared this nucleus's calculated couplings with measured ones.", "Spin–orbit coupling is left out, which can move the gradients at and beside Eu. In our tests it moved some heavy elements' by next to nothing, and Bi's in Bi₂Se₃ by over half.", "The gradients are those of the magnetic state, whose order, uneven filling of the orbitals or slight distortion can give a site a gradient or an asymmetry that the structure's symmetry forbids.", "The remaining notes are on the crystal's structure and ground state.", "r²SCAN puts Eu's filled 4f levels too high, which narrows the gap of a compound of divalent Eu or closes it, and its volume can be 5% too small. It also binds trivalent Eu too weakly, by about 0.6 eV for each Eu atom beyond its usual error, in our test against measurement.", "Beside the open 4f shell of trivalent Ce, Eu or Yb, the gap in r²SCAN usually opens at the 4f levels, and was 4 to 8 times too narrow in our tests on five oxides.", "r²SCAN can choose the wrong magnetic order, or give one to a crystal that really has none."], "caution": "The crystal's structure or ground state is in some doubt; see the notes after the results.", "structure": {"cell": {"a": 7.615, "c": 18.628}, "sites": [["La", "9d", 0.5, 0, 0.5], ["Eu", "3a", 0, 0, 0], ["Zr", "3b", 0, 0, 0.5], ["Zr", "9e", 0.5, 0, 0], ["O", "6c", 0, 0, 0.1211], ["O", "18h", 0.1384, 0.8616, 0.4442], ["O", "18h", 0.139, 0.861, 0.6938]], "relaxed_in": "r²SCAN", "starting_structure": "a guess, made by putting other elements into another crystal's structure, and relaxing or resizing it with learned potentials"}, "values": {"sites": {"Eu": {"isomer_shift_mm_per_s": -0.4, "quadrupole_coupling_mm_per_s": null}}}, "ground_state": {"method": "r²SCAN", "program": "dft", "energy_above_hull_meV_per_atom": 1, "magnetic_order": "ferromagnetic", "kind_of_order_is_decided_in_this_method": false}, "notes_on_the_results": {"notes": ["At Eu the calculation gives a quadrupole coupling eQVzz of −27.58 mm/s, from Vzz = −21.9 along c (towards a neighbouring O) and η = 0, with Vzz in 10²¹ V/m².", "No quadrupole coupling is given as a value, since the f shell isn't half full, and this calculation can't be relied on for which of its orbitals are filled.", "No hyperfine field is given, since in our tests at Eu and Gd its contact part was 3 to 8 times the whole measured field.", "The remaining notes are on the crystal's structure and ground state.", "Its Eu has a moment of about 6 μB, which marks it as trivalent, or nearly so. The real trivalent ion has no moment in its ground state, since its orbital moment, which is left out here, cancels its spin. r²SCAN also puts its one empty majority-spin 4f level at or just above the Fermi level, which closes any real gap or makes it far too narrow.", "The magnetic order is undecided, since the lowest states are too close to rank with confidence. The spins lie 7.6 Å or more apart and hardly couple, so they would be paramagnetic at all but the lowest temperatures.", "The gap depends on the order: in r²SCAN and on the same k-points, another state, with opposed spins and no net moment, has a gap that is 0.07 eV wider."]}, "run_times": {"this_property": ["r²SCAN single point with electric field gradients (22 atoms, 128 k-points, spin-polarised): 39 s on 16 vCPUs (Intel Xeon)."]}}